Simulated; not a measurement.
{"formula": "Ba2Ir3Al9", "space_group": "C2/c", "property": "electric field gradients and quadrupole couplings", "method": {"name": "r²SCAN", "program": "dft", "known_error": "These runs use's own PAW data, which differ from the ground state's."}, "notes": ["The gradients are for atoms at rest. Vzz is the tensor's principal value of largest size. A coupling is the size of eQVzz/h, for the isotope's tabulated quadrupole moment Q (Stone, IAEA, INDC(NDS)-0833, 2021). A site's number counts its element's sites in the structure's order.", "Spin–orbit coupling is left out, which can move the gradients at and beside Ir. In our tests it moved some heavy elements' by next to nothing, and Bi's in Bi₂Se₃ by over half."], "caution": "Some of these results are doubtful; see the notes after them.", "values": {"sites": {"Ba": {"Vzz_1e21_V_per_m2": -4.2, "asymmetry": 0.71, "isotope": "137Ba", "quadrupole_coupling_size_MHz": 23.9, "highest_NQR_line_MHz": 12.9}, "Ir1": {"Vzz_1e21_V_per_m2": 6.71, "asymmetry": 0.16, "Vzz_axis": "at 74° to its shortest bond (to Al)", "isotope": "191Ir", "quadrupole_coupling_size_MHz": 132, "highest_NQR_line_MHz": 66.5}, "Ir2": {"Vzz_1e21_V_per_m2": -2.16, "asymmetry": 0.77, "Vzz_axis": "at 50° to its shortest bond (to Al)", "isotope": "191Ir", "quadrupole_coupling_size_MHz": 42.6, "highest_NQR_line_MHz": 23.3}, "Al1": {"Vzz_1e21_V_per_m2": 1.73, "asymmetry": 0.06, "isotope": "27Al", "quadrupole_coupling_size_MHz": 6.13, "highest_NQR_line_MHz": 1.84}, "Al2": {"Vzz_1e21_V_per_m2": 3.21, "asymmetry": 0.09, "isotope": "27Al", "quadrupole_coupling_size_MHz": 11.4, "highest_NQR_line_MHz": 3.41}, "Al3": {"Vzz_1e21_V_per_m2": 6.02, "asymmetry": 0.09, "isotope": "27Al", "quadrupole_coupling_size_MHz": 21.3, "highest_NQR_line_MHz": 6.39}, "Al4": {"Vzz_1e21_V_per_m2": 1.81, "asymmetry": 0.14, "isotope": "27Al", "quadrupole_coupling_size_MHz": 6.42, "highest_NQR_line_MHz": 1.92}, "Al5": {"Vzz_1e21_V_per_m2": 3.76, "asymmetry": 0.25, "isotope": "27Al", "quadrupole_coupling_size_MHz": 13.3, "highest_NQR_line_MHz": 3.95}}}, "structure": {"cell": {"a": 13.428, "b": 7.661, "c": 11.147, "beta": 114.31}, "sites": [["Ba", "8f", 0.1698, 0.0856, 0.248], ["Ir", "4c", 0.25, 0.25, 0], ["Ir", "8f", 0.0839, 0.2481, 0.5007], ["Al", "4e", 0, 0.3803, 0.25], ["Al", "8f", 0.0627, 0.088, 0.9354], ["Al", "8f", 0.0923, 0.4165, 0.0325], ["Al", "8f", 0.0984, 0.3153, 0.7484], ["Al", "8f", 0.2262, 0.4199, 0.443]], "relaxed_in": "r²SCAN", "starting_structure": "a calculated one from the Alexandria database"}, "ground_state": {"method": "r²SCAN", "program": "dft", "energy_above_hull_meV_per_atom": 76, "magnetic_order": "none"}, "notes_on_the_results": {"notes": ["At Ir1, a coarser mesh of k-points changes the gradient by 6%.", "At Ir2, a coarser mesh of k-points changes the gradient by 13%.", "By Löwdin's projections in the DFT code, Ir1's d orbitals hold 8.15 electrons, and dxy + dx²−y² − (dxz + dyz)/2 − dz² is −0.01, with z along the axis of Vzz; Ir2's d orbitals hold 8.14 electrons, and dxy + dx²−y² − (dxz + dyz)/2 − dz² is 0.00, with z along the axis of Vzz. These counts move charge from anions to cations, so they compare only between sites with like neighbours, and to about 0.03 electron. A positive imbalance makes Vzz more positive, but uneven p orbitals, which aren't counted, often outweigh it.", "The gradient at Ir1 and Ir2 is less sure than the known error says.", "At Ba, Al1, Al2, Al3, Al4 and Al5, a coarser mesh of k-points may change the gradient by up to a quarter, or by 0.04 × 10²¹ V/m² where it is small.", "The remaining notes are on the crystal's structure and ground state.", "Another structure of this formula, one built by analogy with a form of Ca₂Ir₃Al₉, in space group Cmcm, lies 28 meV per atom below the crystal."]}, "run_times": {"this_property": ["r²SCAN single point with electric field gradients (28 atoms, 192 k-points): 2.8 min on 4 vCPUs (Intel Xeon).", "r²SCAN single point with electric field gradients on a coarser k-mesh as a check (28 atoms, 98 k-points): 53 s on 4 vCPUs (Intel Xeon).", "r²SCAN single point (28 atoms, 192 k-points): 37 s on 16 vCPUs (Intel Xeon).", "Together these used 24 vCPU-minutes."]}}